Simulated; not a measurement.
{"formula": "SrSnSb2", "space_group": "I4/mcm", "property": "optical response and colour of a metal", "method": {"name": "r²SCAN+rVV10", "program": "dft", "known_error": "In our tests on 21 metals, its reflectance near 633 nm missed the measured one by 4 percentage points in the median, but by 19 to 28 in copper, TiN and AuAl₂, and in an earlier test by 38 in VN."}, "notes": ["The spectrum is that of independent particles, without local fields or spin–orbit coupling. The free electrons' damping isn't calculated, but taken as 0.1 eV. The transitions between bands are smeared by 0.1 eV, and their lifetimes, which would smooth peaks and dips, are left out.", "A reflectance is a flat surface's at normal incidence, and the colour is that of its mirror reflection in daylight. They and ε are means over polarisations. The film is free-standing and has that mean ε, and the sunlight is AM1.5G. The sphere is far smaller than the wavelength, and a value for a range is a mean over photon energy. The dip is the lowest clear local minimum from 390 to 750 nm, and its place is only rough.", "The lowest plasmon is taken as the first energy at which ε₁ rises through zero with an ε₂ under 2, or under 5 if that zero is sharp. The strongest peak of energy loss can lie far higher. Over 8 eV ε₁ often grazes zero, so the plasmon can be many eV wide, and another zero could have counted. Its energy hasn't been tested against measurement."], "structure": {"cell": {"a": 8.248, "c": 7.297}, "sites": [["Sr", "4a", 0, 0, 0.25], ["Sn", "4b", 0, 0.5, 0.25], ["Sb", "8h", 0.1907, 0.6907, 0]], "relaxed_in": "r²SCAN+rVV10", "starting_structure": "a calculated one from the Alexandria database"}, "values": {"unscreened_plasma_energy_of_free_electrons_eV": 1.74, "polarisation_of_plasmon_and_onset": "none, as they are those of the mean ε", "lowest_plasmon_eV": 13.5, "interband_onset_eV": 0.56, "reflectance_percent": {"450 nm": 47, "550 nm": 49, "633 nm": 48, "650 nm": 47}, "permittivity_at_633_nm": {"ε1": 17, "ε2": 21}, "dip_in_reflectance": {"wavelength_nm": 440, "reflectance_percent": 45}, "interband_ε2": {"0.5 eV": 0.75, "0.75 eV": 2.3, "1 eV": 5.8, "1.25 eV": 10, "1.5 eV": 12, "2 eV": 21, "3 eV": 16, "5 eV": 7.4}, "colour_CIELAB": {"L*": 76, "a*": -2, "b*": 2, "C*": 3}, "sunlight_absorbed_by_an_opaque_piece_percent": 54, "daylight_through_a_10_nm_film_percent": 20, "width_of_hyperbolic_range_eV": 0.0, "absorption_of_a_small_sphere_in_water_um2_per_um3": {"400 to 700 nm": 8.8, "700 to 1350 nm": 2.4}, "mean_interband_ε2_from_800_to_2500_nm": 6.6}, "ground_state": {"method": "r²SCAN+rVV10", "program": "dft", "energy_above_hull_meV_per_atom": 20, "magnetic_order": "none"}, "notes_on_the_results": {"notes": ["The free electrons' plasma energy is 1.74 eV (1.8 across c and 1.7 along c). The mean ε₁ first rises through zero at 0.37 eV, but with an ε₂ of 5.9 that is too damped to count as a plasmon. The lowest zero that is sharp, or has little loss, is the plasmon at 13.50 eV.", "Up to 8 eV, the mean ε₂ of the transitions between bands has local peaks of 22 at 2.2 eV and 20 at 3.3 eV. It first reaches 1 at 0.56 eV. A clear window, in which it stays under 1 just above the plasmon, is looked for only where the plasmon lies under 5 eV.", "At 633 nm, by axis, ε is 15 + 11i across c and 19 + 39i along c. Depending on the polarisation, it reflects 42% across c and 60% along c, a contrast of 18 points.", "The absorption of a small sphere of it in water has no strong, clear peak between 0.5 and 5 eV, but rises to 66 μm² per μm³ by 5 eV. The sphere's plasmon needs ε₁ near −3.5 and a small ε₂.", "From 2.33 eV to 3.06 eV, ε₁ is negative for one polarisation and positive for another, and that is the widest of several such stretches. But to count as hyperbolic it has to be larger in size than ε₂ in both, and no such range is 0.05 eV wide. Within that stretch it comes nearest at 2.68 eV, where ε is 8.9 + 15i across c and −4.2 + 21i along c."]}, "run_times": {"this_property": ["r²SCAN+rVV10 single point with independent-particle optics (8 atoms, 256 k-points, 132 bands, k·p interpolation between the k-points): 88 s on 4 vCPUs (AMD EPYC)."]}}